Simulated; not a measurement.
{"formula": "BaLaNiNbO6", "space_group": "P1", "property": "electronic permittivity and Born charges", "method": {"name": "HSE06 perturbation theory, with the ions held, on the structure from r²SCAN+U (U = 2.4 eV on Ni), in its magnetic order", "program": "dft", "known_error": "In our tests of HSE06 on 15 magnetic insulators, beside four in which it gave no value or didn't finish, the electronic permittivity was typically 6% from the measured one, and no crystal's mean error was much over 10%, except in two compounds of Eu, whose values were 20 and 51% too high."}, "notes": ["The indices and the reflectance, at normal incidence, hold well below the gap and above the vibrations, and the polarisability is by Clausius and Mossotti's relation. A single permittivity is a mean over directions, and the single index and the reflectance follow from the mean electronic permittivity. The principal indices are listed lowest first, and the birefringence is their spread.", "Tensors have x along a and y in the plane of a and b, and a Born tensor is that of the atom at its site's listed position, with a row for each direction of the field. An element's sites are numbered in the structure's order.", "The structure's stability wasn't tested in HSE06.", "The remaining notes are on the crystal's structure and ground state.", "In our tests on oxides of divalent Mn or Ni, the gap in r²SCAN with a U was mostly too narrow, by up to 1.8 eV.", "r²SCAN+U can choose the wrong magnetic order, or give one to a crystal that really has none."], "caution": "Some of these results are doubtful; see the notes after them.", "values": {"electronic_permittivity": 4.68, "refractive_index": 2.16, "principal_refractive_indices": [2.15, 2.158, 2.185], "birefringence": 0.035, "reflectance_below_the_gap": 0.135, "electronic_polarisability_Å3_per_formula_unit": 17.2, "electronic_permittivity_tensor": [[4.65, 0, -0.02], [0, 4.65, -0.06], [-0.02, -0.06, 4.75]], "born_charges_e": [{"site": "Ba", "mean": 2.75, "tensor": [[2.69, -0.07, 0.08], [0.01, 2.68, -0.01], [0.04, -0.05, 2.89]]}, {"site": "La", "mean": 4.3, "tensor": [[4.19, -0.22, 0.03], [0.19, 4.18, -0.1], [-0.1, -0.23, 4.54]]}, {"site": "Ni", "mean": 2.48, "tensor": [[2.47, 0.1, 0], [-0.1, 2.47, -0.02], [0.07, 0.04, 2.48]]}, {"site": "Nb", "mean": 6.48, "tensor": [[6.5, 0.2, -0.19], [-0.15, 6.52, -0.24], [-0.04, -0.1, 6.42]]}, {"site": "O1", "mean": -2.65, "tensor": [[-2.23, -0.04, 0.22], [0.04, -1.87, 0.07], [0.3, 0.07, -3.85]]}, {"site": "O2", "mean": -2.68, "tensor": [[-2.55, 0.97, 0.04], [0.89, -3.37, -0.32], [-0.03, -0.29, -2.12]]}, {"site": "O3", "mean": -2.67, "tensor": [[-2.52, 0.82, 0.06], [0.83, -3.29, 0.36], [0.08, 0.26, -2.21]]}, {"site": "O4", "mean": -2.65, "tensor": [[-1.89, -0.05, 0.14], [0.05, -2.21, 0.23], [0.08, 0.3, -3.84]]}, {"site": "O5", "mean": -2.65, "tensor": [[-3.29, -0.94, 0.14], [-0.97, -2.54, 0], [0.08, -0.06, -2.11]]}, {"site": "O6", "mean": -2.71, "tensor": [[-3.39, -0.76, -0.52], [-0.78, -2.56, 0.03], [-0.47, 0.05, -2.19]]}]}, "structure": {"cell": {"a": 5.667, "b": 5.668, "c": 5.694, "alpha": 119.7, "beta": 119.65, "gamma": 90.23}, "sites": [["Ba", "1a", 0, 0, 0], ["La", "1a", 0.4906, 0.5101, 0.9978], ["Ni", "1a", 0.7501, 0.2487, 0.4991], ["Nb", "1a", 0.2512, 0.7495, 0.4993], ["O", "1a", 0.0402, 0.5143, 0.0107], ["O", "1a", 0.066, 0.0486, 0.5304], ["O", "1a", 0.4665, 0.4753, 0.5333], ["O", "1a", 0.4795, 0.9612, 0.9874], ["O", "1a", 0.5354, 0.9542, 0.503], ["O", "1a", 0.9249, 0.5177, 0.4293]], "relaxed_in": "r²SCAN+U (U = 2.4 eV on Ni)", "starting_structure": "a calculated one from the Alexandria database"}, "ground_state": {"method": "r²SCAN+U", "program": "dft", "energy_above_hull_meV_per_atom": 30, "magnetic_order": "antiferromagnetic"}, "notes_on_the_results": {"notes": ["Those differ slightly, which adds to the error of any difference between the runs, and can by itself fail a check.", "The field's k-mesh was a little too coarse. So HSE06's response is corrected by half of the change that PBEsol+U shows from that mesh to a converged one, since HSE06's electronic permittivity changed by about that share in our tests. Uncorrected, the mean electronic permittivity is 4.63."]}, "run_times": {"this_property": ["HSE06 single point (20 atoms, 12 k-points, spin-polarised): 22 s on 16 vCPUs (AMD EPYC).", "HSE06 DFPT permittivity and Born charges with their ground state (20 atoms, 12 k-points, spin-polarised): 15 min on 16 vCPUs (AMD EPYC).", "PBEsol+U single point (20 atoms, 32 k-points, spin-polarised): 15 s on 4 vCPUs (AMD EPYC).", "PBEsol+U single point (20 atoms, 168 k-points, spin-polarised): 43 s on 16 vCPUs (Intel Xeon).", "PBEsol+U single point with band energies, 3 runs (20 atoms, 168 k-points, spin-polarised): from 24 s (bands at 30 k-points) to 53 s (bands at 156 k-points) on 16 vCPUs (AMD EPYC), summing to 1.8 min.", "PBEsol+U DFPT permittivity and Born charges with their ground state (20 atoms, 12 k-points, spin-polarised): 92 s on 16 vCPUs (Intel Xeon).", "PBEsol+U DFPT permittivity and Born charges with their ground state (20 atoms, 32 k-points, further k-points of its own for the field's response, spin-polarised): 58 s on 16 vCPUs (AMD EPYC).", "Together these used 5.4 vCPU-hours."]}}